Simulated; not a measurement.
{"formula": "CrFeGe", "space_group": "P-3m1", "property": "relaxed structure and formation energy", "method": {"name": "r²SCAN", "program": "dft", "known_error": "On magnetic metals in our tests, it missed measured formation enthalpies by 0.08 eV per atom and volumes by 2% on average. Its competing phases and elements may have used any of our builds. Put on one zero, their energies agreed within 0.13 meV per atom in nine of ten, but about one magnetic run in fifty ended in another state."}, "notes": ["A learned potential took the relaxation's first steps, and DFT finished it. No distortion of lower symmetry was looked for, except any that an order of spins or orbitals brings, so the crystal may be unstable against one.", "The hull is built from a list of measured and predicted phases of these elements, in the same method. Most of those were relaxed by a learned potential and then loosely by DFT, which in a few left the potential's cell as it was.", "In our tests the cohesive energies of 22 transition metals missed by 0.4 eV per atom on average, and a compound carries its elements' errors in proportion.", "The states at the Fermi level are averaged over about 0.1 eV.", "A label such as Cr1 counts that element's sites, in the structure's order.", "Our list of phases has no other structure of this formula, so none was compared.", "r²SCAN puts the magnetic metals Cr, Fe and Co too low in energy beside many of their compounds, so one that has been made can seem unstable, most of all where that element is among its competing phases. In our tests, the formation energies of CoSb, Co₂P, Zr₂Co, HfCo₂, FeGe, FeSi and Cr₃Si lay about 0.1 to 0.2 eV per atom above measured ones, but those of Pt's alloys with Cr or Fe (CrPt₃, FePt, FePt₃ and Fe₃Pt) lay about as far below.", "r²SCAN can give a metal moments that are too large, or that the real one lacks, and can choose the wrong order.", "r²SCAN's large moments on Cr made several metals' volumes over 5% too large in our tests."], "values": {"formation_energy_eV_per_atom": 0.022, "energy_above_hull_meV_per_atom": 62, "cohesive_energy_eV_per_atom": 3.99, "band_gap_eV": 0.0, "states_at_fermi_level_per_eV_per_atom": 0.53, "unenhanced_sommerfeld_coefficient_mJ_per_K2_per_mol_of_atoms": 1.25, "density_g_per_cm3": 7.79, "volume_Å3_per_atom": 12.83, "magnetic_order": "ferrimagnetic", "kind_of_order_is_decided_in_this_method": true, "net_moment_μB_per_formula_unit": 1.02, "dimensions_of_bonding": 3, "is_polar": false, "nearest_neighbours_Å": {"Fe–Ge": 2.41, "Cr–Cr": 2.58}, "neighbours": {"Cr1": "2 Cr at 2.58 Å, 6 Fe at 2.63 Å and 6 Ge at 2.75 Å", "Cr2": "2 Cr at 2.58 Å, 6 Ge at 2.70 Å and 6 Fe at 2.82 Å", "Fe": "5 Ge (3 at 2.41, 1 at 2.43 and 1 at 2.74 Å) and 6 Cr (3 at 2.63 and 3 at 2.82 Å)", "Ge": "5 Fe (3 at 2.41, 1 at 2.43 and 1 at 2.74 Å) and 6 Cr (3 at 2.70 and 3 at 2.75 Å)"}, "shortest_distances_of_other_pairs_Å": {"Fe–Fe": 3.23, "Ge–Ge": 3.44}, "lowest_mixture_of_other_formulas": [{"formula": "Cr5Ge3", "space_group": "I4/mcm", "share_of_atoms": 0.533, "formation_energy_eV_per_atom": -0.012, "structure_is_from": "the Materials Project"}, {"formula": "Fe3Ge", "space_group": "Pm-3m", "share_of_atoms": 0.444, "formation_energy_eV_per_atom": -0.075, "structure_is_from": "the Materials Project"}, {"formula": "Ge", "share_of_atoms": 0.022}], "energy_above_that_mixture_meV_per_atom": 62}, "structure": {"cell": {"a": 4.147, "c": 5.168}, "sites": [["Cr", "1a", 0, 0, 0], ["Cr", "1b", 0, 0, 0.5], ["Fe", "2d", "1/3", "2/3", 0.21], ["Ge", "2d", "1/3", "2/3", 0.7394]], "relaxed_in": "r²SCAN", "before_relaxation": {"source": "a calculated one from the Alexandria database", "space_group": "P-3m1", "cell": {"a": 4.151, "c": 4.97}, "sites": [["Cr", "1a", 0, 0, 0], ["Cr", "1b", 0, 0, 0.5], ["Fe", "2d", "1/3", "2/3", 0.2038], ["Ge", "2d", "1/3", "2/3", 0.7182]]}}, "notes_on_the_results": {"notes": ["The formation energy is relative to antiferromagnetic bcc Cr, ferromagnetic bcc Fe and diamond Ge."]}, "run_times": {"relaxation_and_ground_state": ["The learned potential PET-OMat, first guess at the structure, which DFT may not use (6 atoms): 9 s on 4 vCPUs (Intel Xeon).", "r²SCAN single point, 20 runs (6 atoms): from 11 s (144 k-points, spin-polarised) to 55 s (1,152 k-points, spin-polarised) on 4 vCPUs, summing to 9.1 min.", "r²SCAN single point, 8 runs (12 atoms, 400 k-points, spin-polarised, light settings): 6 to 22 s each on 16 vCPUs, summing to 85 s.", "r²SCAN relaxation, 6 runs (spin-polarised): from 6 s (6 atoms, 486 k-points, 2 steps) to 25 s (12 atoms, 240 k-points, 14 steps) on 16 vCPUs (AMD EPYC), summing to 71 s.", "r²SCAN single point (6 atoms, 800 k-points, spin-polarised, light settings): 6.2 min on 4 vCPUs (Intel Xeon).", "r²SCAN single point with band energies (6 atoms, 1,152 k-points, bands at 330 k-points, spin-polarised): 9 s on 16 vCPUs (AMD EPYC).", "Together these used 1.8 vCPU-hours."]}}